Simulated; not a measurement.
{"formula": "Ag14SnGe", "space_group": "Amm2", "property": "Mössbauer parameters", "of": {"nucleus": "119Sn"}, "method": {"name": "r²SCAN", "program": "dft", "known_error": "In our tests its isomer shifts missed 27 measured ones by 0.12 mm/s on average, and its splittings were typically a quarter off, and too large for tin(II)."}, "notes": ["The parameters are for atoms at rest. Velocities are for the γ ray of 23.87 keV. The splitting has the sign of eQVzz, for the excited level's tabulated quadrupole moment Q of −132 mb (Stone, IAEA, INDC(NDS)-0833, 2021).", "The isomer shift is against CaSnO₃ or SnO₂, from the density at the nucleus by a straight line that is fitted to the measured shifts of 27 sites. How well it ranks similar crystals hasn't been tested.", "Spin–orbit coupling is left out, which can move the gradients at and beside Sn. In our tests it moved some heavy elements' by next to nothing, and Bi's in Bi₂Se₃ by over half.", "The remaining notes are on the crystal's structure and ground state.", "r²SCAN puts grey tin, the reference for Sn, about 0.1 eV per atom too far below white tin, the metal (against the real difference in Mehl et al., arXiv:2010.07168). So a metal's formation energy can be about 0.1 eV too high for each Sn atom, as our fit to measured intermetallics also finds, with a wide scatter. That changes its energy above the hull only where elemental Sn is a competing phase."], "structure": {"cell": {"a": 9.523, "b": 5.884, "c": 10.137}, "sites": [["Ag", "2a", 0, 0, 0], ["Ag", "2a", 0, 0, 0.5004], ["Ag", "4c", 0.2456, 0, 0.1662], ["Ag", "4c", 0.2495, 0, 0.6674], ["Ag", "4d", 0, 0.2491, 0.7494], ["Ag", "4e", 0.5, 0.2485, 0.0798], ["Ag", "8f", 0.2454, 0.2481, 0.9181], ["Sn", "2b", 0.5, 0, 0.3309], ["Ge", "2b", 0.5, 0, 0.8289]], "relaxed_in": "r²SCAN", "starting_structure": "a calculated one from the Alexandria database"}, "values": {"sites": {"Sn": {"isomer_shift_mm_per_s": 2.17, "quadrupole_splitting_mm_per_s": -0.35, "Vzz_1e21_V_per_m2": 4.18, "asymmetry": 0, "Vzz_axis": "along b (towards a neighbouring Ge)"}}}, "ground_state": {"method": "r²SCAN", "program": "dft", "energy_above_hull_meV_per_atom": 51, "magnetic_order": "none"}, "notes_on_the_results": {"notes": ["At Sn, a coarser mesh of k-points changes the quadrupole splitting by 0.03 mm/s.", "By Löwdin's projections, Sn's valence shell holds 1.60 s and 3.06 p electrons, of which the p orbital along the axis of Vzz holds 0.86 electrons, and the two across it 1.10 each on average. These counts move charge from anions to cations, so they compare only between sites with like neighbours, and to about 0.03 electron. In our tests such counts followed large changes of a gradient, but not always those of about 10%. In a few test crystals an s electron was worth about +3.6 mm/s of shift, and a p electron −0.4."]}, "run_times": {"this_property": ["r²SCAN single point with electric field gradients, 2 runs (16 atoms): 50 s (336 k-points) and 76 s (640 k-points) on 16 vCPUs (Intel Xeon).", "r²SCAN single point (16 atoms, 864 k-points): 97 s on 16 vCPUs (Intel Xeon).", "Together these used 59 vCPU-minutes."]}}